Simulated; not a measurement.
{"formula": "Ge2O3", "space_group": "R-3", "property": "effective masses", "method": {"name": "r²SCAN+rVV10 without spin–orbit coupling or phonons, as the bare bands' conductivity masses, averaged over each edge's carriers at 300 K", "program": "The DFT code and BoltzTraP2 26.3.1", "known_error": "In our tests against HSE06 with spin–orbit coupling, r²SCAN's mean masses were 8% off for the electrons of 12 semiconductors and 13% off for the holes of nine, which were mostly too light."}, "notes": ["A carrier's mass is the harmonic mean over directions.", "The distance to the next band is the least at one k-point, among the states within 0.1 eV of the edge.", "Coordinates of k are in the reciprocal axes of the conventional cell.", "The remaining notes are on the crystal's structure and ground state.", "The gap in r²SCAN+rVV10 is typically 20 to 30% too narrow, by our tests."], "values": {"electron_mass_mₑ": 1.2, "electron_masses_by_direction_mₑ": {"in the ab plane": 1.0, "along c": 1.9}, "electron_density_of_states_mass_mₑ": 4.6, "effective_density_of_conduction_states_at_300_K_per_cm3": 2.5e+20, "conduction_bottom_at": "near k = (0.37, 0.22, 0.5)", "distance_to_the_next_conduction_band_eV": 0.5, "hole_mass_mₑ": 0.72, "hole_masses_by_direction_mₑ": {"in the ab plane": 0.84, "along c": 0.56}, "hole_density_of_states_mass_mₑ": 0.71, "effective_density_of_valence_states_at_300_K_per_cm3": 1.5e+19, "valence_top_at": "Γ", "distance_to_the_next_valence_band_eV": 2.1}, "structure": {"cell": {"a": 4.837, "c": 19.571}, "sites": [["Ge", "6c", 0, 0, 0.1042], ["Ge", "6c", 0, 0, 0.3331], ["O", "18f", 0.0007, 0.3507, 0.053]], "relaxed_in": "r²SCAN+rVV10", "starting_structure": "a calculated one from the Open Quantum Materials Database"}, "ground_state": {"method": "r²SCAN+rVV10", "program": "dft", "energy_above_hull_meV_per_atom": 105, "magnetic_order": "none"}, "run_times": {"this_property": ["r²SCAN+rVV10 single point with band energies, 2 runs (10 atoms, 81 k-points): 6 s (bands at 1 k-point) and 10 s (bands at 86 k-points) on 4 vCPUs (AMD EPYC).", "r²SCAN+rVV10 single point with band energies, 4 runs (10 atoms, 81 k-points): from 8 s to 9 s (both of those: bands at 320 k-points) on 16 vCPUs (AMD EPYC), summing to 35 s.", "BoltzTraP2, band interpolation and Boltzmann transport (10 atoms, 2 bands, 604 irreducible k-points): 7 s on 4 vCPUs (Intel Xeon).", "Together these used 11 vCPU-minutes."]}}